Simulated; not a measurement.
{"formula": "Mn2FeF8", "space_group": "I-42m", "property": "band gap", "method": {"name": "HSE06, without phonons or spin–orbit coupling", "program": "dft", "known_error": "In our tests HSE06 and r²SCAN disagreed on which magnets are half-metals, as on Co₂MnSi and Co₂FeSi, and we have no test of one spin's gap against measurement."}, "notes": ["HSE06 exaggerates a metal's splitting of the spins, and can make a half-metal of one that really has no such gap, or no moments.", "The calculation keeps the crystal's symmetry, so it could miss a gap that needs orbitals or charges to order, or atoms to pair.", "The remaining notes are on the crystal's structure and ground state.", "r²SCAN+U can choose the wrong magnetic order, or give one to a crystal that really has none."], "caution": "The crystal's structure or ground state is in some doubt; see the notes after the results.", "structure": {"cell": {"a": 4.714, "c": 11.125}, "sites": [["Mn", "4e", 0, 0, 0.3243], ["Fe", "2a", 0, 0, 0], ["F", "8i", 0.2086, 0.2086, 0.185], ["F", "8i", 0.2372, 0.2372, 0.4385]], "relaxed_in": "r²SCAN+U (U = 1.7 eV on Mn and 2.5 eV on Fe)", "starting_structure": "a calculated one from the Open Quantum Materials Database"}, "values": {"band_gap_eV": 0.0, "gap_of_one_spin_eV": 8.46, "sizes_of_the_largest_moments_within_atomic_spheres_μB": {"Fe": 4.02, "Mn": 3.78}}, "ground_state": {"method": "r²SCAN+U", "program": "dft", "energy_above_hull_meV_per_atom": 66, "band_gap_eV": 0.0, "magnetic_order": "ferrimagnetic", "kind_of_order_is_decided_in_this_method": false}, "notes_on_the_results": {"notes": ["It is a half-metal in HSE06: the minority spin has a gap of 8.46 eV, with the Fermi level about 3.9 eV above the gap's lower edge.", "In r²SCAN+U it is a half-metal too.", "The remaining notes are on the crystal's structure and ground state.", "The ground state's Fermi level lies about 0.5 eV below a gap of about 0.9 eV, with 1 hole between them for every 11 atoms.", "The crystal comes out as a metal with its U, which suits insulators: a U favours moments, and an order of charges or orbitals that would open a gap can be missed."]}, "run_times": {"this_property": ["HSE06 single point with band energies, 2 runs (11 atoms, 147 k-points, bands at 6 k-points, spin-polarised): 48 to 54 s each on 16 vCPUs (AMD EPYC).", "PBEsol+U single point, 2 runs (11 atoms, 3×3×3 k-mesh, spin-polarised): 6 to 7 s each on 4 vCPUs (AMD EPYC).", "PBEsol+U search for the lowest filling of the orbitals (11 atoms, 3×3×3 k-mesh, spin-polarised, light settings): 14 s on 4 vCPUs (AMD EPYC).", "Together these used 29 vCPU-minutes."]}}